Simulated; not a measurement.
{"step": "Si• + H₂S → Si–SH + H", "site": "a dangling bond on Si, backed by two Si and one Ge (a model of the Pb1 centre)", "place": "1.0 Å into the Si₀.₇₅Ge₀.₂₅ from interface 1, strained Si₀.₇₅Ge₀.₂₅(001) under SiO₂", "stack": "SiO₂ on strained Si₀.₇₅Ge₀.₂₅(001)", "series": ["a molecule that passivates one dangling bond and frees an H atom (at H109, a dangling bond on Si, backed by two Si and one Ge (a model of the Pb1 centre)) in a stack of SiO₂ on strained Si₀.₇₅Ge₀.₂₅(001), by the molecule", "the step X• + H₂S → X–SH + H (X is the site's own atom), at the dangling bonds in a stack of SiO₂ on strained Si₀.₇₅Ge₀.₂₅(001)"], "model": "The clean cell has 208 atoms and is 10.9 × 10.9 Å in the plane. It repeats 18 Å of Si₀.₇₅Ge₀.₂₅ and 12 Å of amorphous SiO₂, with no vacuum. In the plane the Si₀.₇₅Ge₀.₂₅ has r²SCAN's lattice constant of Si (a = 5.444 Å). The alloy is ordered, but its atoms that bond to the film's anions are all Si, and so are those that bear H. Its band edges are those of a 16-atom cell of another order, which in r²SCAN lay within 0.06 eV (about 10% of the gap) of the mean of six random 64-atom ones. The film is one small, fully bonded network of about 2.2 g/cm³, which stands in for the glass. The channel's atoms with one, two and three bonds to O number 2, 5 and 2 at interface 1, and 2, 5 and 0 at interface 2. The cell has the bonds of a model of SiO₂ on Si(001). That is one of 48 networks that were annealed by switching bonds under a model of springs, with six H atoms on chosen sorts of site. The learned potential PET-MAD relaxed the lowest, and r²SCAN chose among eight for a low energy, a clean gap, a small field in the channel and a usual density. The cell was aged until 47 anneals and pushes with PET-MAD proposed nothing that r²SCAN put 0.01 eV lower. r²SCAN then relaxed its atoms and its period. A real interface has many local structures, and this is only one. The disorder of so small a cell leaves a built-in field of about 0.5 V/nm in the film, in HSE06, which shifts its levels with depth. The alloy's order has two planes of pure Si and two of half Ge in turn, which a trend with depth will follow. The three planes beside interface 2 have no Ge.", "method": "Plane-wave PAW DFT in our DFT code, with waves that fade out about a cutoff of 510 eV and end at 561, the one k-point (¼, ¼, ¼) and 0.01 eV of Gaussian smearing. A model of springs sketched routes for this step, with its possible partners and the sides from which they meet. A learned potential followed those, and proposed 4 routes. The meta-GGA r²SCAN took a single point at each one's top, and relaxed the ends of each, with all atoms free in a fixed lattice. It ran a climbing-image nudged elastic band of five inner images on 2 of them, and the one with about the lowest top is given, with a preference for the named bonds and for low ends. The screened hybrid HSE06 then relaxed that route's ends and band again. The values in the double range-separated hybrid HISS and the long-range corrected hybrid LC-ωPBE are single points on HSE06's structures. The values in r²SCAN+rVV10 and the GGA RPBE are single points on r²SCAN's structures. The periodic images of each stage's fitted dipole are removed by this study's own model of layered dielectrics. Every functional's start, top and end were solved with a search for lower electronic states. This is one step at one site of one model, and another mechanism can be lower. The energies have no vibrations, tunnelling or temperature.", "known_errors": "Against 10 measured activation energies of H₂'s reaction with dangling bonds and of the H's loss, with zero-point terms, HSE06 was 0.35 eV off on average (16% of their size). That missed our marks, but beat predicting no change between like cases. The others' mean misses were: HISS 0.36 eV (17%), r²SCAN 0.39 eV (18%). At the Si and Ge of a channel, its barriers counted from H₂ in the gas were on average 0.33 eV too low (21%), and its energies to free an H atom 0.48 eV too high (18%). Some of the measured barriers count from H₂ dissolved in the oxide, which could move that first error by 0.1 eV (6%) either way. Those are all in Si, SiGe, SiC or SiO₂, and no other material's, passivant's or step's energy was checked. In 162 cases drawn at random, a wider search from another seed found a top over 0.1 eV lower in r²SCAN for 11, by up to 1.05 eV (65% of its barrier). In 124 cases, VASP's r²SCAN barrier on the same structures differed by 0.01 eV on average (0.9%). A site alone was relaxed once from the clean stack's structure, with no search for lower forms. ", "notes": ["In HSE06 the step between the relaxed ends differs from its name, as Si125–S209 also forms.", "In HSE06 and r²SCAN the program warned that an end may lie above its minimum, which would make the barrier from it too low.", "In r²SCAN the end lies under 0.03 eV below the top, and so is hardly a minimum.", "The two paths differ in whether Si125–S209 changes, so some of the functionals' spread may come from that."], "conventions": "The reaction energy is the end's less the start's. Each is this route's own local minimum, with the reactants or the products side by side, and their lowest form can lie well under it. Atoms keep their numbers in the clean stack, but for added ones and the site's own H, which follow those, and z runs across the layers. Each near atom is given in one periodic image, so a bond may cross the cell's edge. An IAO charge is an atom's charge in our DFT code's intrinsic atomic orbitals.", "bonds_in_HSE06": {"broken": ["S209–H211"], "formed": ["Si102–S209", "Si125–S209"]}, "barrier_eV": {"HSE06": 1.63, "HISS": 1.67, "LC-ωPBE": 1.71, "r²SCAN": 1.73, "r²SCAN+rVV10": 1.71, "RPBE": 1.84}, "reverse_barrier_eV": {"HSE06": 0.15, "HISS": 0.19, "LC-ωPBE": 0.26, "r²SCAN": 0.01, "r²SCAN+rVV10": 0.01, "RPBE": 0.07}, "reaction_energy_eV": {"HSE06": 1.48, "HISS": 1.48, "LC-ωPBE": 1.46, "r²SCAN": 1.72, "r²SCAN+rVV10": 1.7, "RPBE": 1.78}, "eV over the neutral dangling bond alone and H₂S in the gas": {"start": {"HSE06": 0.35, "HISS": 0.28, "LC-ωPBE": 0.32, "r²SCAN": 0.05, "r²SCAN+rVV10": -0.27, "RPBE": 0.87}, "top": {"HSE06": 1.98, "HISS": 1.95, "LC-ωPBE": 2.03, "r²SCAN": 1.78, "r²SCAN+rVV10": 1.43, "RPBE": 2.72}, "end": {"HSE06": 1.83, "HISS": 1.76, "LC-ωPBE": 1.78, "r²SCAN": 1.77, "r²SCAN+rVV10": 1.42, "RPBE": 2.65}}, "agreement_of_the_functionals": {"spread_of_the_barrier": "0.21 eV, or 13% of HSE06's barrier", "all_give_the_reaction_energy_one_sign": true}, "paths": {"HSE06": {"distance_along_it_angstrom": [0.0, 2.17, 3.94, 5.47, 9.07, 11.87, 13.94], "uncorrected_energy_eV": [0.0, 0.05, 0.14, 0.14, 0.71, 1.63, 1.48], "lengths_angstrom": {"Si102–S209": [6.58, 6.09, 6.05, 5.71, 4.0, 2.27, 2.22], "Si125–S209": [4.82, 4.34, 4.34, 3.95, 2.87, 2.36, 2.33], "S209–H211": [1.34, 1.33, 1.34, 1.34, 1.34, 2.03, 4.12]}}, "r²SCAN": {"distance_along_it_angstrom": [0.0, 2.65, 5.12, 7.7, 12.14, 14.63, 16.78], "uncorrected_energy_eV": [0.0, 0.03, 0.01, 0.08, 0.7, 1.73, 1.72], "lengths_angstrom": {"Si102–S209": [6.56, 6.22, 6.6, 6.6, 3.66, 2.18, 2.17], "S209–H211": [1.34, 1.34, 1.34, 1.34, 1.34, 2.52, 4.58]}}}, "hydrogen's_vibrations_in_r²SCAN": {"moving_atoms_with_all_others_held": ["H211"], "harmonic_modes_per_cm": {"start": [237, 837, 2672], "top": ["123i", 142, 354], "end": [92, 128, 223]}, "zero_point_energy_to_add_eV": {"barrier": {"H": -0.201, "D": -0.143}, "reverse_barrier": {"H": 0.003, "D": 0.002}, "reaction_energy": {"H": -0.205, "D": -0.145}}}, "rates": {"about": "Estimates as (kT/h) exp(−barrier/kT), with any zero-point term above, and with no entropy or tunnelling. They are for atoms that already lie as at that end, so the supply of a reactant isn't in them. A barrier under 0.15 eV has none, nor has a path with no top between its ends, or an end that is held or that lies over a dip. The isotope ratio is from the harmonic partition functions of the modes above. An error of 0.1 eV is a factor of 18 at 125 °C, and of 6 at 400 °C.", "forward at 125 °C": {"log10_per_second": {"HSE06": -5.2, "HISS": -5.7, "LC-ωPBE": -6.2, "r²SCAN": -6.4, "r²SCAN+rVV10": -6.2, "RPBE": -7.8}, "spread_in_decades": 2.6, "rate_over_that_with_D_for_every_moving_H": 4.8}, "forward at 400 °C": {"log10_per_second": {"HSE06": 2.4, "HISS": 2.1, "LC-ωPBE": 1.8, "r²SCAN": 1.7, "r²SCAN+rVV10": 1.8, "RPBE": 0.9}, "spread_in_decades": 1.5, "rate_over_that_with_D_for_every_moving_H": 2.5}, "reverse at 125 °C": {"log10_per_second": {"HSE06": 11.0, "HISS": 10.5, "LC-ωPBE": 9.6}, "spread_in_decades": 1.4, "rate_over_that_with_D_for_every_moving_H": 1.4}, "reverse at 400 °C": {"log10_per_second": {"HSE06": 12.0, "HISS": 11.7, "LC-ωPBE": 11.2}, "spread_in_decades": 0.8, "rate_over_that_with_D_for_every_moving_H": 1.4}}, "electrons_in_HSE06": {"gap of Si₀.₇₅Ge₀.₂₅, eV": 0.91, "start": {"iao_charges": {"S209": -0.23, "H210": 0.12, "H211": 0.12, "Si102": -0.09}, "hirshfeld_spins": {"Si102": 0.57}, "localised orbitals over the valence edge of Si₀.₇₅Ge₀.₂₅": [{"eV": -1.93, "spin": "down", "filling": 1.0, "largest_shares": {"S209": 0.55}}, {"eV": -1.93, "spin": "up", "filling": 1.0, "largest_shares": {"S209": 0.55}}, {"eV": 1.13, "spin": "down", "filling": 0.0, "largest_shares": {"Si102": 0.28}}]}, "top": {"iao_charges": {"S209": -0.02, "H210": 0.13, "H211": -0.02, "Si102": 0.06}, "hirshfeld_spins": {"H211": 0.62, "S209": 0.12}}, "end": {"iao_charges": {"S209": -0.05, "H210": 0.13, "H211": 0.01, "Si102": 0.1}, "hirshfeld_spins": {"H211": 0.85}, "localised orbitals over the valence edge of Si₀.₇₅Ge₀.₂₅": [{"eV": -3.31, "spin": "up", "filling": 1.0, "largest_shares": {"H211": 0.61}}]}}, "ends_in_HSE06": {"start": [{"atom": "S209", "bonds_angstrom": {"H211": 1.338, "H210": 1.342}, "bond_angles_degrees": [92.1]}, {"atom": "H210", "bonds_angstrom": {"S209": 1.342}}, {"atom": "H211", "bonds_angstrom": {"S209": 1.338}}, {"atom": "Si102", "bonds_angstrom": {"Si94": 2.317, "Si97": 2.335, "Ge91": 2.355}, "bond_angles_degrees": [108.3, 108.4, 113.1]}], "end": [{"atom": "S209", "bonds_angstrom": {"H210": 1.346, "Si102": 2.225, "Si125": 2.331}, "bond_angles_degrees": [94.1, 105.3, 112.0]}, {"atom": "H210", "bonds_angstrom": {"S209": 1.346}}, {"atom": "H211", "bonds_angstrom": {}}, {"atom": "Si102", "bonds_angstrom": {"S209": 2.225, "Si94": 2.341, "Si97": 2.362, "Ge91": 2.372}, "bond_angles_degrees": [92.7, 110.3, 110.7, 111.7, 111.9, 118.0]}]}, "near_atoms_in_HSE06_angstrom": {"start": {"H211": [-0.03, -0.73, 1.2], "S209": [0.22, -0.02, 2.31], "H210": [1.42, -0.6, 2.47], "O177": [2.09, -1.54, -0.26], "O201": [-1.8, 2.11, -0.22], "Si125": [-1.49, 1.84, -1.81], "O173": [-0.18, -2.89, -0.35], "O193": [-2.65, 0.43, 1.7], "O166": [3.02, 0.83, 0.46], "O152": [-1.87, 0.27, -2.1], "Si138": [1.4, -2.88, -0.79], "Si124": [3.28, -0.78, 0.53], "O191": [0.08, 2.25, -1.98], "O114": [3.21, -1.42, 2.02], "O149": [-0.82, -3.29, 2.17], "O153": [-1.81, 2.81, 2.42], "O197": [1.6, -2.89, -2.38], "Si102": [0.47, -0.5, -4.25], "Si131": [1.11, 3.51, -2.03], "H115": [3.68, -1.02, 2.75], "O182": [-2.43, -1.64, 3.45], "Si97": [2.08, -2.1, -3.71], "O190": [2.47, 3.06, -2.75], "O194": [-0.87, 1.72, 4.65], "O108": [3.59, -1.49, -3.72], "Ge91": [1.55, 1.27, -5.37], "Si94": [-1.18, -1.51, -5.52], "O162": [2.05, -1.47, 5.21], "O148": [4.04, 0.05, 4.36]}, "top, those over 0.1 Å from the start": {"H211": [0.0, 0.0, 0.0], "S209": [0.12, -0.05, -2.02], "H210": [1.34, 0.5, -1.85], "O177": [2.0, -1.51, -0.18], "O201": [-1.69, 1.93, -0.22], "Si125": [-1.42, 1.72, -1.84], "O173": [-0.19, -2.99, -0.43], "O193": [-2.53, 0.29, 1.73], "O152": [-2.44, 0.41, -2.15], "Si124": [3.1, -0.82, 0.75], "O191": [-0.09, 2.73, -1.94], "O114": [2.72, -1.23, 2.26], "O149": [-0.83, -3.19, 2.12], "O153": [-1.79, 2.71, 2.39], "O197": [1.7, -2.87, -2.34], "Si131": [1.11, 3.77, -2.02], "H115": [3.19, -0.84, 3.0], "O182": [-2.32, -1.63, 3.6], "O190": [2.38, 3.12, -2.78], "O194": [-0.78, 1.63, 4.57], "Si94": [-1.26, -1.45, -5.45]}, "end, those over 0.1 Å from the start": {"H211": [0.33, 0.23, 2.01], "S209": [0.14, -0.02, -2.11], "H210": [1.35, 0.55, -1.94], "O177": [1.93, -1.47, -0.16], "O201": [-1.64, 1.86, -0.22], "Si125": [-1.4, 1.71, -1.85], "O173": [-0.22, -2.98, -0.45], "O193": [-2.56, 0.27, 1.72], "O152": [-2.43, 0.4, -2.16], "Si124": [3.09, -0.81, 0.74], "O191": [-0.09, 2.76, -1.92], "O114": [2.76, -1.24, 2.25], "O149": [-0.82, -3.2, 2.1], "O153": [-1.8, 2.69, 2.38], "O197": [1.7, -2.83, -2.34], "Si131": [1.12, 3.78, -2.03], "H115": [3.24, -0.85, 2.98], "O182": [-2.35, -1.66, 3.57], "O190": [2.37, 3.11, -2.8], "O194": [-0.79, 1.62, 4.56], "Si94": [-1.27, -1.45, -5.46]}}, "other_routes_in_r²SCAN": ["Its top lies 0.48 eV under the given one's, and in it Si97–S209 also forms and Si102–S209 doesn't change as named."], "run_times": ["r²SCAN relaxation in our DFT code (208 atoms): 37 s on 16 vCPUs (AMD EPYC).", "r²SCAN single point with a search for lower states in our DFT code, 5 runs (207 to 210 atoms): 97 to 370 s each on 16 vCPUs (AMD EPYC, Intel Xeon).", "sketches of the reaction's routes from a model of springs: 5 s on 2 vCPUs (AMD EPYC).", "searches for saddles and their ends with a learned potential, and not DFT (210 atoms): 113 s on one shared H100.", "r²SCAN single point in our DFT code, 4 runs (210 atoms): 68 to 135 s each on 16 vCPUs (AMD EPYC, Intel Xeon).", "r²SCAN relaxation of a reaction's end in our DFT code, 9 runs (207 to 210 atoms): 117 to 467 s each on 16 vCPUs (AMD EPYC, Intel Xeon).", "r²SCAN elastic band in our DFT code, 2 runs (210 atoms): 2,766 to 5,035 s each on 16 vCPUs (AMD EPYC 9755, Intel Xeon).", "HSE06 relaxation in our DFT code (208 atoms): 221 s on 16 vCPUs (AMD EPYC).", "HSE06 single point with a search for lower states in our DFT code, 2 runs (207 to 208 atoms): 30 to 34 s each on one H100.", "HSE06 relaxation of a reaction's end in our DFT code, 2 runs (210 atoms): 721 to 925 s each on 16 vCPUs (AMD EPYC, Intel Xeon).", "HSE06 elastic band in our DFT code (210 atoms): 9,133 s on 32 vCPUs (AMD EPYC).", "HSE06 single point with a search for lower states in our DFT code, 3 runs (210 atoms): 419 to 911 s each on 32 vCPUs (AMD EPYC, Intel Xeon).", "HSE06 relaxation of a reaction's end in our DFT code (207 atoms): 23 s on one H200.", "HISS single point with a search for lower states in our DFT code, 3 runs (210 atoms): 459 to 970 s each on 32 vCPUs (AMD EPYC, Intel Xeon).", "HISS single point with a search for lower states in our DFT code, 2 runs (207 to 208 atoms): 44 to 58 s each on one H200.", "RPBE single point with a search for lower states in our DFT code, 5 runs (207 to 210 atoms): 51 to 217 s each on 16 vCPUs (AMD EPYC, Intel Xeon).", "r²SCAN+rVV10 single point with a search for lower states in our DFT code, 5 runs (207 to 210 atoms): 75 to 442 s each on 16 vCPUs (AMD EPYC, Intel Xeon).", "LC-ωPBE single point with a search for lower states in our DFT code, 3 runs (210 atoms): 1,378 to 1,700 s each on 32 vCPUs (Intel Xeon).", "LC-ωPBE single point with a search for lower states in our DFT code, 2 runs (207 to 208 atoms): 60 to 63 s each on one H200.", "r²SCAN displacements of hydrogen in our DFT code, 3 runs (210 atoms): 277 to 818 s each on 16 vCPUs (AMD EPYC, Intel Xeon)."]}